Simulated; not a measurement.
{"material": "amorphous In₂₀Ge₁₀As₆Se₆₄", "nominal_atomic_percent": {"As": 6.0, "Ge": 10.0, "In": 20.0, "Se": 64.0}, "how_its_cells_were_made": "A learned potential (a NEP) cooled 6 melts of about 100 atoms (starting temperature 1200 K) at 0.7 to 2.1 K/ps, under 0.3 GPa, and another, PET-MAD, annealed them. VASP, in r²SCAN+rVV10 without spin, then relaxed each glass's atoms and volume at 0 K. The melts were cooled under a load, which was chosen to bring six trial glasses near their measured densities. So fast a quench leaves more disorder than a real glass has, and the composition may really crystallise or unmix.", "cell": "Number 1 of 6. One cell's values scatter about the glass's.", "atoms_in_the_cell": {"As": 6, "Ge": 10, "In": 20, "Se": 64}, "structure": {"method": "A learned potential's quench, last relaxed in r²SCAN+rVV10 by our DFT code.", "cubic_cell_side_angstrom": 14.322, "positions_angstrom": {"As": [[12.94, 14.25, 6.03], [6.71, 2.82, 1.59], [2.73, 1.43, 8.41], [11.18, 11.23, 5.37], [2.86, 2.93, 6.36], [13.18, 14.11, 0.96]], "Ge": [[12.7, 2.65, 8.88], [9.86, 9.91, 2.4], [11.04, 3.46, 0.43], [2.55, 13.13, 3.53], [5.04, 10.49, 4.49], [9.28, 9.46, 10.99], [4.15, 7.43, 12.52], [12.84, 4.81, 3.16], [6.48, 14.26, 12.56], [7.58, 11.89, 10.04]], "In": [[9.16, 0.2, 1.52], [4.42, 5.59, 1.48], [8.24, 8.81, 5.78], [3.13, 1.18, 1.07], [11.16, 5.02, 11.37], [9.66, 0.47, 8.12], [0.72, 12.29, 9.16], [6.43, 4.97, 5.22], [6.18, 1.74, 9.21], [6.04, 12.85, 1.95], [0.31, 1.36, 12.08], [2.63, 8.77, 9.14], [7.9, 6.02, 2.35], [3.37, 5.36, 9.26], [1.96, 6.72, 5.99], [14.3, 12.29, 12.49], [12.12, 7.88, 5.27], [1.49, 10.32, 5.68], [9.06, 4.7, 8.62], [0.49, 8.44, 11.87]], "Se": [[8.1, 2.54, 7.52], [3.12, 9.21, 4.0], [9.05, 8.5, 13.18], [5.57, 12.48, 11.28], [7.23, 0.38, 3.28], [5.6, 6.83, 3.53], [11.27, 13.09, 2.03], [7.11, 9.78, 13.61], [0.2, 3.18, 10.28], [1.0, 6.83, 9.92], [0.12, 11.89, 0.76], [6.42, 10.36, 2.59], [0.82, 4.25, 3.13], [5.27, 6.13, 10.97], [13.64, 10.57, 10.73], [3.46, 12.8, 1.25], [8.64, 5.06, 11.11], [4.95, 3.87, 7.01], [13.6, 2.12, 6.75], [4.65, 0.1, 7.97], [4.46, 3.17, 2.55], [0.39, 8.59, 0.14], [10.59, 9.37, 6.94], [7.8, 6.39, 7.01], [9.03, 11.33, 4.3], [11.86, 2.72, 2.53], [1.85, 0.99, 3.46], [7.86, 1.2, 11.15], [3.77, 2.79, 10.13], [10.27, 5.75, 0.71], [2.65, 6.25, 13.98], [0.02, 8.43, 6.7], [12.39, 6.47, 1.47], [9.38, 7.74, 3.66], [3.16, 9.45, 11.63], [4.39, 12.75, 4.96], [1.81, 6.36, 3.42], [0.53, 12.13, 4.2], [6.75, 5.01, 0.21], [4.04, 7.35, 7.5], [7.32, 9.52, 9.68], [6.1, 10.0, 6.52], [10.6, 0.14, 5.71], [12.47, 14.19, 12.91], [7.74, 12.95, 14.17], [12.89, 10.1, 0.19], [9.64, 11.81, 11.23], [12.08, 5.33, 5.32], [1.13, 2.3, 14.28], [11.1, 8.32, 9.95], [12.22, 9.86, 3.55], [5.14, 1.58, 13.6], [11.99, 7.49, 11.98], [1.83, 13.62, 11.2], [8.11, 3.71, 3.61], [2.69, 11.12, 7.93], [11.76, 4.89, 8.73], [11.23, 1.24, 10.02], [5.4, 8.36, 14.31], [9.23, 2.15, 14.14], [7.89, 12.89, 7.94], [12.84, 12.78, 7.96], [1.41, 4.57, 7.4], [12.63, 3.7, 13.05]]}}, "density": {"method": "The volume that VASP's r²SCAN+rVV10 gave after the learned potential's quench.", "known_error": "It was about 4% under the measured density in 32 chalcogenide glasses and films.", "g_per_cm3": 4.82}, "thermal_conductivity": {"method": "Calculated by the harmonic theory of Allen and Feldman, in r²SCAN+rVV10 without spin, by our plane-wave PAW DFT code. That relaxed the cell's atoms again at its volume, to 0.003 eV/Å, and found its force constants by perturbation theory, at 300 eV and Γ. They were interpolated to 4×4×4 wavevectors, with the long-ranged forces of the Born charges. A mode's diffusivity sums its couplings to the others by the heat flux, and we gave that sum's delta function a Gaussian's standard deviation of 0.4 meV, which is four spacings of the lower half of the modes. The modes have Bose–Einstein statistics, and the structure is frozen at every temperature. Anharmonicity, the long free paths of sound waves, any electrons' heat and a film's interfaces are left out.", "known_error": "It usually reads low, and it failed its check on changes. For about 35 chalcogenide glasses and films at room temperature, it gave a median of about 0.75 of the measured value, and 0.6 to 1.15 for eight in ten. Most bulk selenides read about 0.7, as did Ge₂Sb₂Te₅, the best-measured film, while one laboratory's films and two Te-rich glasses mostly read high. It followed the changes among bulk Ge–Ga–Se glasses, but among like tellurides it did worse than assuming none. Other temperatures are unchecked, and many such glasses soften or crystallise below 600 K.", "at_300_k_w_per_m_k": 0.158, "along_x_y_and_z_at_300_k_w_per_m_k": [0.161, 0.166, 0.147], "by_temperature_w_per_m_k": {"100 K": 0.141, "150 K": 0.151, "200 K": 0.155, "250 K": 0.157, "300 K": 0.158, "400 K": 0.159, "500 K": 0.159, "600 K": 0.16}}, "dielectric_response": {"method": "Perturbation theory in r²SCAN+rVV10 by our DFT code, on one shifted k-point, with the ions' part from the harmonic modes at Γ. One soft mode can dominate that part in a cell.", "known_error": "These weren't checked against measurements, and defect levels in a quenched cell's gap can inflate them. In 99 chalcogenide cells the electronic constant was a median 6% above that of a method in VASP, and the static one 9%.", "electronic_dielectric_constant": 7.19, "static_dielectric_constant": 13.7, "mean_born_charges_e": {"As": 1.79, "Ge": 2.49, "In": 2.91, "Se": -1.47}}, "notes_on_the_results": {"remarks": ["1 of the 6 melts showed Bragg peaks at first, and ended amorphous only when cooled again, faster."]}, "run_times": ["r²SCAN+rVV10 relaxation, perturbation theory with a field and Allen–Feldman sums in our DFT code (100 atoms): 1,076 s on 16 vCPUs (AMD EPYC)."]}